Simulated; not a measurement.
{"formula": "Ag2Al2TeS3", "space_group": "C2", "property": "Seebeck coefficient against doping and temperature", "of": {"carriers": "electrons"}, "method": {"name": "Boltzmann equation at a constant relaxation time, on r²SCAN's bands with spin–orbit coupling", "program": "The DFT code and BoltzTraP2 26.3.1", "known_error": "In our only tests with gaps over 1 eV in r²SCAN, on three oxides and TiCoSb, whose gaps reach 2.2 eV, it fell short of all 14 measured coefficients, typically by a third."}, "notes": ["BoltzTraP2 interpolated the bands from 436 k-points that symmetry leaves distinct, and misses further points near the edges by about 2 meV.", "Each mass is that of one parabolic band with as many electrons and the same conductivity or Seebeck coefficient.", "The values without an axis are for grains of all orientations side by side. In so low a symmetry the axes are the conductivity's principal ones, which are found anew at each doping and temperature.", "While one sign of carrier conducts, the coefficient depends on how the relaxation time changes with energy, and not on its length. The second set of values has scattering in proportion to the density of states, which in doped crystals missed measurements by more, nearly always falling short, and sometimes had the wrong sign.", "The highest power factor is sought among the dopings of 10¹⁷ to 10²¹ per cm³ that give the coefficient the carriers' own sign, and leave the Fermi level within 0.5 eV of the gap.", "Doping only moves the Fermi level in the static crystal's bands, which is crude at 10²¹ per cm³. Phonon drag and polarons are left out, and whether the crystal can be so doped or so heated isn't calculated.", "The remaining notes are on the crystal's structure and ground state.", "r²SCAN puts Cu's and Ag's filled d levels too high, so such a compound's gap is typically 0.6 to 1.1 eV too narrow, and can close."], "caution": "Some of these results are doubtful; see the notes after them.", "values": {"net_doping_per_cm3": [1e+18, 1e+19, 1e+20, 1e+21], "seebeck_coefficient_microvolt_per_K": {"300 K": [-307, -131, -35, null], "600 K": [-398, -209, -70, null], "900 K": [-454, -260, -102, null]}, "seebeck_coefficient_with_scattering_by_density_of_states_microvolt_per_K": {"300 K": [-256, -92, -16, null], "600 K": [-344, -159, -34, null], "900 K": [-396, -205, -54, null]}, "seebeck_coefficient_by_axis_microvolt_per_K": {"best conducting": {"300 K": [-306, -130, -35, null], "600 K": [-397, -208, -69, null], "900 K": [-452, -259, -100, null]}, "second": {"300 K": [-308, -132, -36, null], "600 K": [-400, -210, -71, null], "900 K": [-456, -262, -103, null]}, "third": {"300 K": [-307, -131, -36, null], "600 K": [-398, -209, -70, null], "900 K": [-454, -261, -102, null]}}, "conductivity_over_relaxation_time_1e18_per_ohm_m_s": {"300 K": [0.12, 1.1, 9.3, null], "600 K": [0.11, 1.1, 9.1, null], "900 K": [0.1, 1.0, 8.9, null]}, "conductivity_over_relaxation_time_by_axis_1e18_per_ohm_m_s": {"best conducting": {"300 K": [0.13, 1.2, 10, null], "600 K": [0.12, 1.2, 9.8, null], "900 K": [0.11, 1.1, 9.5, null]}, "second": {"300 K": [0.11, 1.1, 9.2, null], "600 K": [0.11, 1.0, 9.0, null], "900 K": [0.1, 0.99, 8.7, null]}, "third": {"300 K": [0.11, 1.1, 8.8, null], "600 K": [0.1, 1.0, 8.6, null], "900 K": [0.097, 0.95, 8.3, null]}}, "fermi_level_above_the_conduction_band_bottom_eV": {"300 K": [-0.02, 0.06, 0.3, null], "600 K": [-0.11, 0.03, 0.29, null], "900 K": [-0.22, -0.02, 0.27, null]}, "conductivity_mass_in_electron_masses": {"300 K": [0.24, 0.25, 0.3, null], "600 K": [0.26, 0.26, 0.31, null], "900 K": [0.27, 0.28, 0.32, null]}, "seebeck_mass_in_electron_masses": {"300 K": [0.23, 0.24, 0.26, null], "600 K": [0.24, 0.24, 0.26, null], "900 K": [0.24, 0.25, 0.26, null]}, "highest_power_factor_over_relaxation_time_1e10_W_per_m_K2_s": {"300 K": 1.9, "600 K": 5.3, "900 K": 9.5}, "doping_at_that_power_factor_per_cm3": {"300 K": 1e+19, "600 K": 3e+19, "900 K": 5e+19}, "seebeck_coefficient_at_that_power_factor_microvolt_per_K": {"300 K": -131, "600 K": -135, "900 K": -137}, "gap_of_these_bands_eV": 2.0}, "structure": {"cell": {"a": 12.043, "b": 5.796, "c": 6.028, "beta": 117.45}, "sites": [["Ag", "4c", 0.1412, 0, 0.8708], ["Al", "4c", 0.1313, 0.544, 0.3967], ["Te", "2a", 0, 0.3008, 0], ["S", "2b", 0, 0.7446, 0.5], ["S", "4c", 0.2496, 0.2874, 0.6989]], "relaxed_in": "r²SCAN", "starting_structure": "a calculated one from the Open Quantum Materials Database"}, "ground_state": {"method": "r²SCAN", "program": "dft", "energy_above_hull_meV_per_atom": 49, "magnetic_order": "none"}, "notes_on_the_results": {"notes": ["The bands have a gap of 2.00 eV, against a gap of 2.07 eV without spin–orbit coupling.", "Within 0.3 eV of their bottom, the conduction bands have minima at Γ (one valley).", "A null Seebeck coefficient at one doping is where the Fermi level would lie over 0.5 eV beyond the gap, which wasn't calculated."]}, "run_times": {"this_property": ["r²SCAN+SOC single point with band energies, 3 runs (8 atoms, 60 k-points): from 17 s (bands at 58 k-points) to 46 s (bands at 268 k-points) on 16 vCPUs (AMD EPYC), summing to 91 s.", "BoltzTraP2, band interpolation and Boltzmann transport (8 atoms, 12 bands, 436 irreducible k-points): 8 s on 4 vCPUs (Intel Xeon).", "BoltzTraP2, band interpolation and search for valleys (8 atoms, 12 bands, 436 irreducible k-points): 4 s on 4 vCPUs (Intel Xeon).", "Together these used 25 vCPU-minutes."]}}